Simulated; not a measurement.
{"formula": "Y2Co(SO4)2(TeO3)2", "space_group": "P-1", "property": "orbital make-up of the electronic states", "method": {"name": "r²SCAN+U (U = 2.3 eV on Co), with Löwdin's projections of the states", "program": "our DFT code", "known_error": "In our tests on eleven compounds of Cr to Ni, VASP's U, which acts on other orbitals than our DFT code's, gave the d states 1 to 9 points more of the valence edge, in one made the lowest empty state another band's, and moved the d states' centre up by up to 0.4 eV and the anion's p down by up to 0.6 in the five where those were compared, while another choice of orbitals often changes a share by 10 to 60% of itself."}, "notes": ["Our DFT code projects the states on free atoms' orbitals, made orthogonal by Löwdin's method, and our own script averages over energy, so counts and shares are approximate.", "A shell's centre is the mean energy of the middle 80% of its filled states, over all its element's atoms, and its marks are the means around their 10% and 90% points. Its count includes its share of the bonds, so a formally empty shell has one too.", "What a shell has below the lowest energy that is counted, as in the 2s bands of N, O and F, is left out, so its count can be short.", "Energies are from the valence-band top, and states are counted down to −12 eV, or −17 for Te 5s. A shell may have gaps between its marks, so its centre is a mean and needn't be a level. Weight in a distant band can pull a mark far out, and the centre too.", "The U lowers the filled states of the shell that it acts on and raises the empty ones, so these figures depend on its size.", "The shares of the highest filled and the lowest empty state are means over any states that are degenerate with them. Those within 0.3 eV can differ, since a flatter band nearby can outweigh that state.", "The rest of the states lies in shells that aren't named, such as most elements' outer s, or in no orbital, as between the atoms. Most metals' empty p shells aren't projected on, so their neighbours' counts and shares take in part of that weight.", "The d shell of Y is wide enough to take in part of the neighbours' states, so its weight in the filled states can be too high.", "These states are calculated without spin–orbit coupling, which would split Te 5p.", "The remaining notes are on the crystal's structure and ground state.", "A crystal with this formula and space group has been made, but this one began from another, predicted structure, and needn't have the same arrangement of atoms.", "In our tests on oxides, the gap in r²SCAN with a U missed measured ones by 0.5 eV on average, and was about as often too wide as too narrow.", "r²SCAN+U can choose the wrong magnetic order, or give one to a crystal that really has none."], "caution": "The crystal's structure or ground state is in some doubt; see the notes after the results.", "structure": {"cell": {"a": 5.449, "b": 8.075, "c": 8.086, "alpha": 112.87, "beta": 96.01, "gamma": 107.41}, "sites": [["Y", "2i", 0.3409, 0.473, 0.2648], ["Co", "1a", 0, 0, 0], ["Te", "2i", 0.3719, 0.8515, 0.7365], ["S", "2i", 0.0788, 0.2689, 0.7788], ["O", "2i", 0.0418, 0.9186, 0.2162], ["O", "2i", 0.0547, 0.762, 0.8015], ["O", "2i", 0.1317, 0.6931, 0.3142], ["O", "2i", 0.2075, 0.4272, 0.9678], ["O", "2i", 0.2845, 0.2611, 0.673], ["O", "2i", 0.3697, 0.6089, 0.5737], ["O", "2i", 0.4018, 0.1625, 0.0788]], "relaxed_in": "r²SCAN+U (U = 2.3 eV on Co)", "starting_structure": "a calculated one from the Alexandria database"}, "values": {"filled_shells": {"Y 4d": {"electrons_per_atom": 1.1, "centre_eV": -4.15, "lower_mark_eV": -8.0, "upper_mark_eV": -1.7}, "Co 3d": {"electrons_per_atom": 7.2, "centre_eV": -2.29, "lower_mark_eV": -5.1, "upper_mark_eV": -0.2}, "Te 5s": {"electrons_per_atom": 1.3, "centre_eV": -8.46, "lower_mark_eV": -10.2, "upper_mark_eV": -1.7}, "Te 5p": {"electrons_per_atom": 1.9, "centre_eV": -4.49, "lower_mark_eV": -6.0, "upper_mark_eV": -1.6}, "S 3p": {"electrons_per_atom": 1.2, "centre_eV": -7.0, "lower_mark_eV": -7.4, "upper_mark_eV": -4.6}, "O 2p": {"electrons_per_atom": 4.9, "centre_eV": -3.36, "lower_mark_eV": -7.2, "upper_mark_eV": -1.3}}, "shares_within_0.3_eV_of_the_valence_band_top_percent": {"Co 3d": 63, "O 2p": 33, "Te 5p": 1, "Y 4d": 1, "the rest": 2}, "shares_within_0.3_eV_of_the_conduction_band_bottom_percent": {"Co 3d": 87, "Te 5p": 6, "O 2p": 3, "Y 4d": 1, "the rest": 3}, "shares_of_the_highest_filled_state_percent": {"Co 3d": 69, "O 2p": 27, "Te 5p": 2, "the rest": 1}, "shares_of_the_lowest_empty_state_percent": {"Co 3d": 79, "Te 5p": 13, "O 2p": 2, "Y 4d": 2, "the rest": 4}, "other_spins_edge_below_the_valence_band_top_eV": 0.14, "other_spins_edge_above_the_conduction_band_bottom_eV": 0.39, "top_and_bottom_have_opposite_spins": false}, "ground_state": {"method": "r²SCAN+U", "program": "our DFT code", "energy_above_hull_meV_per_atom": 0, "magnetic_order": "ferromagnetic", "kind_of_order_is_decided_in_this_method": false}, "notes_on_the_results": {"notes": ["The remaining notes are on the crystal's structure and ground state.", "The magnetic order is undecided, since the lowest states are too close to rank with confidence.", "The gap depends on the order: in r²SCAN+U and on the same k-points, another state, with opposed spins and no net moment, has a gap that is 0.11 eV wider.", "The electrons with a U may settle in several states, and this is the lowest that a search found in this cell."]}, "run_times": {"this_property": ["Our DFT code, r²SCAN+U single point with density of states (21 atoms, 80 k-points, 704-point k-mesh for the density of states, spin-polarised): 3.4 min on 16 vCPUs (AMD EPYC)."]}}